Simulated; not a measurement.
{"formula": "Ba3Ga4Al2", "space_group": "C2/m", "property": "electric field gradients and quadrupole couplings", "method": {"name": "r²SCAN", "program": "dft", "known_error": "In our tests on 74 crystals, 83 quadrupole couplings of various elements lay typically 10% from the measured ones, and within 25% four times in five, though small ones can be far off."}, "notes": ["The gradients are for atoms at rest. Vzz is the tensor's principal value of largest size. A coupling is the size of eQVzz/h, for the isotope's tabulated quadrupole moment Q (Stone, IAEA, INDC(NDS)-0833, 2021). A site's number counts its element's sites in the structure's order."], "caution": "Some of these results are doubtful; see the notes after them.", "values": {"sites": {"Ba1": {"Vzz_1e21_V_per_m2": -7.23, "asymmetry": 0.77, "isotope": "137Ba", "quadrupole_coupling_size_MHz": 41.2, "highest_NQR_line_MHz": 22.5}, "Ba2": {"Vzz_1e21_V_per_m2": 7.98, "asymmetry": 0.05, "isotope": "137Ba", "quadrupole_coupling_size_MHz": 45.6, "highest_NQR_line_MHz": 22.8}, "Ga1": {"Vzz_1e21_V_per_m2": 5.81, "asymmetry": 0.99, "isotope": "69Ga", "quadrupole_coupling_size_MHz": 24.0, "highest_NQR_line_MHz": 13.8}, "Ga2": {"Vzz_1e21_V_per_m2": 3.52, "asymmetry": 0.25, "isotope": "69Ga", "quadrupole_coupling_size_MHz": 14.6, "highest_NQR_line_MHz": 7.35}, "Al": {"Vzz_1e21_V_per_m2": 0.57, "asymmetry": 0.25, "Vzz_axis": "at 87° to its shortest bond (to Ga)", "isotope": "27Al", "quadrupole_coupling_size_MHz": 2.04, "highest_NQR_line_MHz": 0.604}}}, "structure": {"cell": {"a": 13.027, "b": 4.395, "c": 9.533, "beta": 111.23}, "sites": [["Ba", "2a", 0, 0, 0], ["Ba", "4i", 0.3978, 0, 0.3266], ["Ga", "4i", 0.1489, 0, 0.4264], ["Ga", "4i", 0.268, 0, 0.9458], ["Al", "4i", 0.3135, 0, 0.6969]], "relaxed_in": "r²SCAN", "starting_structure": "a calculated one from the Alexandria database"}, "ground_state": {"method": "r²SCAN", "program": "dft", "energy_above_hull_meV_per_atom": 32, "magnetic_order": "none"}, "notes_on_the_results": {"notes": ["By Löwdin's projections, Al's p orbital along the axis of Vzz holds 0.71 electrons, and the two across it 0.70 each on average. These counts move charge from anions to cations, so they compare only between sites with like neighbours, and to about 0.03 electron. In our tests an imbalance of under 0.2 electron followed the gradient poorly.", "At Ba1, Ba2, Ga1 and Ga2, a coarser mesh of k-points may change the gradient by up to a quarter, or by 0.04 × 10²¹ V/m² where it is small.", "Where the asymmetry is near 1, Vzz's sign and axis say little."]}, "run_times": {"this_property": ["r²SCAN single point with electric field gradients, 2 runs (9 atoms): 16 s (768 k-points) and 37 s (1,920 k-points) on 16 vCPUs (AMD EPYC).", "r²SCAN single point (9 atoms, 400 k-points): 15 s on 16 vCPUs (AMD EPYC).", "Together these used 18 vCPU-minutes."]}}